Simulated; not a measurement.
{"formula": "SbSeI", "space_group": "Pnma", "property": "the optical frequencies, with the atoms that move in each", "method": {"name": "lattice dynamics at Γ, starting from the crystal as relaxed in rev-vdW-DF2", "program": "VASP 6.6.1", "run_in": "rev-vdW-DF2", "as_run": ["VASP calculated the vibrations at Γ from displacements in rev-vdW-DF2, for the relaxed crystal."], "in_general": "The harmonic frequencies at the zone centre of the primitive cell are calculated in the ground state's own method and magnetic order, for a metal or an insulator. They leave out the longitudinal shift, anharmonicity and the rest of the zone, so they can't show that a crystal is stable. Against 15 or more crystals' measurements, r²SCAN's and HSE06's highest frequency was typically 2 or 3% off, more if soft. Our DFT code gives the force constants, or VASP the forces on displaced atoms, from which our own scripts take them. The scripts impose the crystal's symmetry and the acoustic sum rule, and find the modes."}, "notes": ["VASP calculated the vibrations at Γ from displacements in rev-vdW-DF2, for the relaxed crystal."], "values": {"lowest_optical_vibration_at_Γ_in_cm⁻¹": 25, "highest_vibration_at_Γ_without_the_longitudinal_shift_in_cm⁻¹": 202}, "structure": {"cell": {"a": 8.742, "b": 4.146, "c": 10.542}, "sites": [["Sb", "4c", 0.1204, 0.25, 0.1285], ["Se", "4c", 0.3321, 0.25, 0.4518], ["I", "4c", 0.0169, 0.25, 0.6735]], "relaxed_in": "rev-vdW-DF2", "starting_structure": "a measured one from the Crystallography Open Database"}, "notes_on_the_results": {"notes": ["Optical vibrations at Γ in cm⁻¹, each with the element that has the largest share of its kinetic energy: 25 (60% Sb), 32 (48% I), 41 (58% I), 45 (52% Sb), 45 (61% I), 48 (51% Sb), 50 (87% Sb), 53 (79% Sb), 58 (75% I), 58 (72% I), 59 (88% I), 61 (68% I), 69 (55% I), 70 (91% I), 73 (84% I), 92 (43% I), 93 (52% I), 99 (48% Sb), 99 (58% I), 109 (38% Sb), 118 (41% Se), 124 (76% Se), 125 (78% Se), 133 (95% Se), 135 (93% Se), 165 (65% Se), 171 (64% Se), 175 (58% Se), 178 (49% Sb), 197 (70% Se), 202 (57% Se), 202 (70% Se), 202 (61% Se). In a polar crystal these are the transverse frequencies.", "Each element's frequency in cm⁻¹, if one of its atoms moved in every primitive cell, all in step, with the other atoms held, as a root mean square over sites and directions: Sb 110, Se 145 and I 69. The root mean square of all the frequencies at Γ, with the three acoustic ones as zero, is 112 cm⁻¹."]}, "run_times": {"this_calculation": ["VASP, rev-vdW-DF2 forces in one displaced cell for Γ phonons, 24 runs (12 atoms): from 2.5 min to 9.4 min (both of those: 72 k-points) on 16 vCPUs, summing to 2.4 h."]}}